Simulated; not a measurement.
{"formula": "IrV3O9", "space_group": "C2/c", "property": "electronic permittivity and Born charges", "method": {"name": "HSE06 perturbation theory, with the ions held, on the structure from r²SCAN+U (U = 1 eV on V)", "program": "dft", "known_error": "In our tests of HSE06 on 19 crystals without moments, the electronic permittivity was typically 2% from the measured one, and at worst 35% too low."}, "notes": ["The indices and the reflectance, at normal incidence, hold well below the gap and above the vibrations, and the polarisability is by Clausius and Mossotti's relation. A single permittivity is a mean over directions, and the single index and the reflectance follow from the mean electronic permittivity. The principal indices are listed lowest first, and the birefringence is their spread.", "Tensors have x along a and y in the plane of a and b, and a Born tensor is that of the atom at its site's listed position, with a row for each direction of the field. An element's sites are numbered in the structure's order.", "The structure's stability wasn't tested in HSE06.", "The values leave out spin–orbit coupling.", "The remaining notes are on the crystal's structure and ground state.", "In our tests on oxides, the gap in r²SCAN with a U missed measured ones by 0.5 eV on average, and was about as often too wide as too narrow."], "caution": "Some of these results are doubtful; see the notes after them.", "structure": {"cell": {"a": 14.066, "b": 6.984, "c": 10.05, "beta": 125.99}, "sites": [["Ir", "4c", 0.25, 0.25, 0], ["V", "4e", 0, 0.4751, 0.25], ["V", "8f", 0.1223, 0.1002, 0.1815], ["O", "4a", 0, 0, 0], ["O", "8f", 0.0734, 0.3271, 0.1958], ["O", "8f", 0.1023, 0.3916, 0.9099], ["O", "8f", 0.1619, 0.0391, 0.8421], ["O", "8f", 0.2319, 0.1254, 0.1618]], "relaxed_in": "r²SCAN+U (U = 1 eV on V)", "starting_structure": "a calculated one from the Alexandria database"}, "values": {"electronic_permittivity": 5.66, "refractive_index": 2.38, "principal_refractive_indices": [2.341, 2.387, 2.407], "birefringence": 0.066, "reflectance_below_the_gap": 0.166, "electronic_polarisability_Å3_per_formula_unit": 29.0, "electronic_permittivity_tensor": [[5.54, 0, 0.12], [0, 5.7, 0], [0.12, 0, 5.73]], "born_charges_e": [{"site": "Ir", "mean": 2.14, "tensor": [[2.23, -0.21, 0.07], [0.38, 2.09, -0.06], [-0.46, -0.15, 2.1]]}, {"site": "V1", "mean": 5.56, "tensor": [[5.8, 0, 1.04], [0, 6.15, 0], [-0.15, 0, 4.72]]}, {"site": "V2", "mean": 5.49, "tensor": [[5.35, -0.87, 0.61], [0.53, 5.49, 0.03], [-0.61, 0.56, 5.61]]}, {"site": "O1", "mean": -2.79, "tensor": [[-1.5, -1.02, -2.4], [-0.67, -1.56, -2.02], [-2.11, -2.48, -5.31]]}, {"site": "O2", "mean": -2.81, "tensor": [[-3.13, 3.08, 0.72], [3.29, -4.64, -0.81], [0.69, -0.8, -0.66]]}, {"site": "O3", "mean": -1.78, "tensor": [[-1.25, 1.02, -1.51], [0.38, -1.72, 1.64], [-0.69, 1.62, -2.36]]}, {"site": "O4", "mean": -1.7, "tensor": [[-0.67, 0.37, 0.39], [0.57, -1.75, -1.73], [0.62, -1.51, -2.68]]}, {"site": "O5", "mean": -1.65, "tensor": [[-3.56, -0.44, 0.43], [-1.23, -0.72, -0.06], [1.36, -0.1, -0.67]]}]}, "ground_state": {"method": "r²SCAN+U", "program": "dft", "energy_above_hull_meV_per_atom": 17, "magnetic_order": "none"}, "notes_on_the_results": {"notes": ["Where the gap without exact exchange is narrow or closed, as it is here, HSE06's electronic permittivity can be far off."]}, "run_times": {"this_property": ["HSE06 single point (26 atoms, 24 k-points): 22 s on 16 vCPUs (AMD EPYC).", "HSE06 DFPT permittivity and Born charges with their ground state (26 atoms, 24 k-points, further k-points of its own for the field's response): 7.0 min on 32 vCPUs (Intel Xeon).", "Together these used 3.8 vCPU-hours."]}}